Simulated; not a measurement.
{"material": "amorphous Al₀.₇La₀.₃O₁.₅ on Si", "family": "amorphous insulators on silicon, germanium and other cubic channels", "design": {"channel": "Si", "host": "Al", "guest": "La", "share": 0.3, "nitrogen": 0}, "what": "one periodic stack of amorphous Al₀.₇La₀.₃O₁.₅ and Si(001), with two interfaces", "formula": "Al35La15O91Si88", "method": "A stack is periodic, with two abrupt interfaces on Si(001), and has no native oxide, interlayer, hydrogen or fixed charge. The insulator has just enough extra anions to take the electrons of the faces' cut bonds. The insulator was melted and quenched between the faces by the learned potential PET-MAD, with every mass set to 25 u, under restraints that keep the channel whole, its back bonds free of anions, the anions apart and the film unpolarised. Then r²SCAN relaxed it for up to about eight steps at one k-point, with the channel's inner planes held, and lined up the two sides by the potentials at their atoms. The insulator's edges are medians over 6 cells of the glass alone, which PET-MAD quenched and r²SCAN relaxed. They are from PBE0 with 1/ε∞ of exact exchange, in one snapshot of PET-MAD's zero-point and 300 K vibrations. The channel's edges are HSE06's at r²SCAN's lattice, with the valence edge raised as spin–orbit coupling raises r²SCAN's. The code is our DFT code, but for the channel's lattice and spin–orbit shift and the glass's ε∞, which are VASP's.", "check_against_measurements": {"summary": "This method failed its check, against internal photoemission from one group on 12 channels and photoemission from seven groups on silicon. Between channels, a change in the insulator's conduction edge over the channel's valence edge was 0.68 eV off (root mean square), where 0.5 was allowed and predicting no change gives 0.70. A change of insulator was 0.69 eV off for electrons, against 0.64, and 0.87 for holes, against 0.92. Without silica, both were about twice as far off as predicting no change. Against internal photoemission, the conduction edges of insulators other than silica lay 0.5 eV too low on silicon, on average, and 0.5 eV too high on germanium. Barriers for holes were 0.7 eV too high on average, and Al₂O₃'s and HfO₂'s on silicon 0.9 to 2.3 eV too high. Nine of the alloy channels weren't compared, SiGe among them. The channel's gap, which the barrier for electrons subtracts, is unchecked, as are the density, the permittivity and the bonds.", "properties": {}}, "caveats": ["The potential feels no long-range field, and it sets where the ions near the interface end up, and so the interface's dipole. Melting eight pairs again in r²SCAN moved their mean barriers by up to 0.7 eV, and the standard errors leave that out.", "A stack has a gap if r²SCAN gives it over 0.3 eV at its one k-point. The others are averaged in, and the mean is unsound if they are the majority.", "By our own rule, a cell is partly crystallised if its cations' strongest Bragg peak is over half a perfect crystal's. Glassy ones have 0.15 to 0.4 of it, and some lie between.", "The hybrid's gaps of these glasses can miss those of real films by about 2 eV either way. Silica's is 9.9 eV against a measured 8.9 (Afanas'ev and Stesmans, 2000)."], "why_null": "On silicon, melts by this potential put the conduction edges of Al₂O₃, AlN and ZrO₂ 0.9 to 1.7 eV below those from internal photoemission, so such melts' barriers are left null where the cations are mostly Al or mostly Zr.", "against_photoemission": "This very pair wasn't compared. In the check's AlLaO₃ on Si, the insulator's conduction edge over the channel's valence edge is within 0.1 eV of one group's measured value, and the barrier for holes is 0.36 eV above what follows from that group's gap of the insulator. This design may miss by another amount.", "this_stack": {"electron_barrier_ev": null, "hole_barrier_ev": null, "r2scan_gap_at_one_k_point_ev": 0.937}, "mean_of_all_stacks": {"electron_barrier_ev": null, "hole_barrier_ev": null, "percent_with_a_gap": 100.0}, "partly_crystallised": false, "strongest_bragg_peak_of_the_cations": 0.147, "mean_atom_of_the_channel_faces": {"bonds_to_insulator_anions": 2.0, "bonds_to_insulator_cations": 0.0, "bonds_along_the_face": 0.0, "share_with_under_four_bonds": 0.0}, "largest_force_left_ev_angstrom": 0.106, "quench_ps": 14.7, "structure_from_learned_potential": {"lattice_angstrom": [[10.88, 0.0, 0.0], [0.0, 10.88, 0.0], [0.0, 0.0, 32.053]], "sites_fractional": [["Si", 0.9788, 0.9894, 0.4286], ["Si", 0.2661, 0.2777, 0.4303], ["Si", 0.0206, 0.5302, 0.4168], ["Si", 0.2273, 0.7387, 0.4249], ["Si", 0.5137, 0.015, 0.4218], ["Si", 0.7196, 0.222, 0.4293], ["Si", 0.4817, 0.4754, 0.4297], ["Si", 0.7657, 0.7859, 0.4293], ["Si", 0.1326, 0.3801, 0.3816], ["Si", 0.3662, 0.1289, 0.3852], ["Si", 0.12, 0.8809, 0.383], ["Si", 0.378, 0.625, 0.3867], ["Si", 0.623, 0.3725, 0.3855], ["Si", 0.8706, 0.1277, 0.3854], ["Si", 0.631, 0.882, 0.3806], ["Si", 0.8657, 0.6367, 0.3831], ["Si", 0.0009, 0.2508, 0.3418], ["Si", 0.2482, 0.0025, 0.3407], ["Si", 0.9974, 0.7537, 0.3397], ["Si", 0.2567, 0.5045, 0.3396], ["Si", 0.4978, 0.2494, 0.3411], ["Si", 0.755, 0.0046, 0.3387], ["Si", 0.5017, 0.7494, 0.3416], ["Si", 0.7469, 0.5, 0.3417], ["Si", 0.125, 0.125, 0.297], ["Si", 0.375, 0.375, 0.297], ["Si", 0.125, 0.625, 0.297], ["Si", 0.375, 0.875, 0.297], ["Si", 0.625, 0.125, 0.297], ["Si", 0.875, 0.375, 0.297], ["Si", 0.625, 0.625, 0.297], ["Si", 0.875, 0.875, 0.297], ["Si", 0.0, 0.0, 0.2546], ["Si", 0.25, 0.25, 0.2546], ["Si", 0.0, 0.5, 0.2546], ["Si", 0.25, 0.75, 0.2546], ["Si", 0.5, 0.0, 0.2546], ["Si", 0.75, 0.25, 0.2546], ["Si", 0.5, 0.5, 0.2546], ["Si", 0.75, 0.75, 0.2546], ["Si", 0.125, 0.375, 0.2121], ["Si", 0.375, 0.125, 0.2121], ["Si", 0.125, 0.875, 0.2121], ["Si", 0.375, 0.625, 0.2121], ["Si", 0.625, 0.375, 0.2121], ["Si", 0.875, 0.125, 0.2121], ["Si", 0.625, 0.875, 0.2121], ["Si", 0.875, 0.625, 0.2121], ["Si", 0.0, 0.25, 0.1697], ["Si", 0.25, 0.0, 0.1697], ["Si", 0.0, 0.75, 0.1697], ["Si", 0.25, 0.5, 0.1697], ["Si", 0.5, 0.25, 0.1697], ["Si", 0.75, 0.0, 0.1697], ["Si", 0.5, 0.75, 0.1697], ["Si", 0.75, 0.5, 0.1697], ["Si", 0.125, 0.125, 0.1273], ["Si", 0.375, 0.375, 0.1273], ["Si", 0.125, 0.625, 0.1273], ["Si", 0.375, 0.875, 0.1273], ["Si", 0.625, 0.125, 0.1273], ["Si", 0.875, 0.375, 0.1273], ["Si", 0.625, 0.625, 0.1273], ["Si", 0.875, 0.875, 0.1273], ["Si", 0.0051, 0.0003, 0.083], ["Si", 0.2482, 0.2494, 0.0856], ["Si", 0.0034, 0.4956, 0.0847], ["Si", 0.2523, 0.7512, 0.0838], ["Si", 0.5011, 0.9994, 0.0855], ["Si", 0.7554, 0.2465, 0.082], ["Si", 0.5076, 0.4928, 0.087], ["Si", 0.759, 0.7423, 0.089], ["Si", 0.1284, 0.3742, 0.0413], ["Si", 0.3734, 0.1248, 0.044], ["Si", 0.1348, 0.8801, 0.0384], ["Si", 0.3877, 0.6222, 0.0472], ["Si", 0.6274, 0.373, 0.0405], ["Si", 0.8874, 0.1265, 0.0374], ["Si", 0.6389, 0.8707, 0.0505], ["Si", 0.8817, 0.625, 0.0444], ["Si", 0.0325, 0.2374, 0.9932], ["Si", 0.2413, 0.0275, 0.9955], ["Si", 0.989, 0.7658, 0.0016], ["Si", 0.279, 0.4873, 0.0057], ["Si", 0.4709, 0.2708, 0.0026], ["Si", 0.775, 0.9673, 0.0059], ["Si", 0.5345, 0.7312, 0.0095], ["Si", 0.7345, 0.5252, 0.0029], ["O", 0.4249, 0.2234, 0.8434], ["Al", 0.6279, 0.2576, 0.5933], ["O", 0.4363, 0.1185, 0.702], ["La", 0.4123, 0.701, 0.7559], ["O", 0.969, 0.7492, 0.6281], ["O", 0.16, 0.127, 0.5503], ["Al", 0.5529, 0.6566, 0.649], ["Al", 0.1, 0.5112, 0.7068], ["O", 0.1741, 0.1315, 0.6575], ["O", 0.883, 0.3773, 0.879], ["O", 0.9675, 0.0069, 0.7323], ["O", 0.5168, 0.1537, 0.5731], ["O", 0.219, 0.7757, 0.572], ["O", 0.9852, 0.2963, 0.5185], ["O", 0.9622, 0.7874, 0.8681], ["O", 0.0308, 0.7053, 0.9567], ["Al", 0.0864, 0.1729, 0.5028], ["O", 0.6028, 0.7439, 0.8186], ["Al", 0.0327, 0.0779, 0.6867], ["Al", 0.1323, 0.2939, 0.7464], ["O", 0.7518, 0.7292, 0.5743], ["Al", 0.6455, 0.4213, 0.7677], ["La", 0.3306, 0.2704, 0.5526], ["O", 0.4754, 0.748, 0.5255], ["Al", 0.4441, 0.9071, 0.9341], ["O", 0.5547, 0.4012, 0.5827], ["O", 0.7025, 0.9793, 0.6043], ["O", 0.7986, 0.4826, 0.9594], ["O", 0.1278, 0.2438, 0.8754], ["O", 0.3528, 0.3152, 0.6295], ["O", 0.2939, 0.2782, 0.7608], ["O", 0.1408, 0.1356, 0.9798], ["O", 0.0084, 0.2321, 0.7106], ["O", 0.874, 0.8612, 0.9868], ["O", 0.4322, 0.9139, 0.5951], ["Al", 0.7974, 0.6451, 0.7096], ["O", 0.5051, 0.7843, 0.6788], ["Al", 0.2007, 0.2905, 0.6489], ["La", 0.8916, 0.3367, 0.64], ["La", 0.8298, 0.7194, 0.9168], ["O", 0.4718, 0.8087, 0.9733], ["Al", 0.5959, 0.9192, 0.8655], ["O", 0.7492, 0.5169, 0.7402], ["Al", 0.4297, 0.4738, 0.6098], ["O", 0.1062, 0.9161, 0.6711], ["La", 0.4541, 0.0975, 0.7762], ["O", 0.6104, 0.1214, 0.4365], ["O", 0.497, 0.4975, 0.7563], ["La", 0.8555, 0.1501, 0.7707], ["Al", 0.6642, 0.8545, 0.7847], ["O", 0.5317, 0.0277, 0.906], ["O", 0.7035, 0.759, 0.7358], ["O", 0.4743, 0.9393, 0.4628], ["O", 0.0722, 0.4499, 0.7587], ["O", 0.198, 0.3837, 0.6949], ["Al", 0.9507, 0.8652, 0.7556], ["O", 0.0792, 0.8385, 0.7878], ["O", 0.7107, 0.9906, 0.6917], ["Al", 0.8356, 0.6637, 0.6152], ["Al", 0.7529, 0.0689, 0.6474], ["O", 0.6867, 0.758, 0.4724], ["Al", 0.8068, 0.4633, 0.8371], ["O", 0.8284, 0.8884, 0.7929], ["O", 0.1531, 0.6465, 0.6833], ["O", 0.2311, 0.7112, 0.8906], ["Al", 0.0846, 0.1355, 0.8348], ["O", 0.7389, 0.5833, 0.875], ["O", 0.2699, 0.5836, 0.789], ["Al", 0.2201, 0.916, 0.7961], ["Al", 0.6235, 0.1238, 0.9389], ["O", 0.6825, 0.2198, 0.6448], ["Al", 0.3665, 0.7261, 0.8625], ["Al", 0.1506, 0.6271, 0.927], ["La", 0.1215, 0.5706, 0.5964], ["O", 0.2325, 0.5592, 0.9659], ["O", 0.7742, 0.2479, 0.5714], ["O", 0.8265, 0.3529, 0.7895], ["Al", 0.5609, 0.8456, 0.4941], ["O", 0.1122, 0.6388, 0.4374], ["O", 0.0866, 0.5125, 0.8948], ["La", 0.3339, 0.9701, 0.6761], ["O", 0.4723, 0.825, 0.8877], ["Al", 0.6219, 0.8681, 0.7051], ["Al", 0.8181, 0.2951, 0.5227], ["Al", 0.9046, 0.4705, 0.7592], ["La", 0.3784, 0.4143, 0.8112], ["Al", 0.8247, 0.3499, 0.9301], ["O", 0.5383, 0.9034, 0.7509], ["O", 0.9271, 0.9097, 0.5515], ["O", 0.6853, 0.0073, 0.9689], ["O", 0.8874, 0.8723, 0.4461], ["La", 0.0657, 0.782, 0.5032], ["O", 0.2896, 0.9495, 0.7483], ["O", 0.9181, 0.0879, 0.6449], ["O", 0.3709, 0.3768, 0.9899], ["O", 0.7632, 0.2445, 0.4762], ["O", 0.244, 0.7988, 0.4707], ["O", 0.0335, 0.0471, 0.4723], ["La", 0.3266, 0.156, 0.8938], ["O", 0.808, 0.4583, 0.5237], ["O", 0.7481, 0.8913, 0.8812], ["Al", 0.9629, 0.4638, 0.5082], ["O", 0.9429, 0.0595, 0.8411], ["O", 0.2155, 0.0382, 0.8339], ["La", 0.6251, 0.5748, 0.5326], ["O", 0.0452, 0.5846, 0.5298], ["O", 0.5949, 0.2705, 0.7565], ["O", 0.2146, 0.24, 0.477], ["O", 0.4869, 0.5129, 0.6616], ["O", 0.3106, 0.9877, 0.9513], ["O", 0.4933, 0.2016, 0.9585], ["O", 0.4489, 0.5875, 0.8576], ["O", 0.4721, 0.6495, 0.6001], ["O", 0.6423, 0.459, 0.8216], ["La", 0.0934, 0.6491, 0.8253], ["O", 0.6387, 0.6369, 0.9887], ["La", 0.0741, 0.977, 0.5961], ["Al", 0.0392, 0.3617, 0.8954], ["O", 0.7227, 0.6561, 0.6579], ["O", 0.728, 0.233, 0.93], ["Al", 0.6047, 0.6033, 0.8447], ["O", 0.6396, 0.9348, 0.5326], ["O", 0.0586, 0.2137, 0.7891], ["O", 0.6146, 0.9909, 0.818], ["O", 0.899, 0.5197, 0.608], ["O", 0.9349, 0.5108, 0.7003], ["O", 0.3757, 0.3738, 0.4439], ["Al", 0.7712, 0.8867, 0.5625], ["Al", 0.557, 0.9983, 0.5762], ["O", 0.0911, 0.357, 0.6169], ["O", 0.3238, 0.8069, 0.8172], ["O", 0.5424, 0.5179, 0.4726], ["Al", 0.8799, 0.9119, 0.8467], ["O", 0.9838, 0.3051, 0.9485], ["O", 0.9051, 0.5624, 0.8073], ["La", 0.4479, 0.3292, 0.7013], ["Al", 0.3863, 0.7727, 0.5707], ["Al", 0.0448, 0.7669, 0.6759], ["O", 0.3075, 0.474, 0.5723], ["O", 0.9353, 0.7481, 0.7176], ["O", 0.9622, 0.4597, 0.4554]]}, "structure_after_r2scan": {"lattice_angstrom": [[10.88, 0.0, 0.0], [0.0, 10.88, 0.0], [0.0, 0.0, 32.053]], "sites_fractional": [["Si", 0.9755, 0.9851, 0.4257], ["Si", 0.2627, 0.2766, 0.4269], ["Si", 0.0192, 0.5295, 0.415], ["Si", 0.2246, 0.7377, 0.4214], ["Si", 0.512, 0.0124, 0.4188], ["Si", 0.7181, 0.2197, 0.4256], ["Si", 0.4801, 0.4736, 0.4265], ["Si", 0.7623, 0.784, 0.426], ["Si", 0.1295, 0.3797, 0.3798], ["Si", 0.3631, 0.1266, 0.3839], ["Si", 0.1176, 0.8799, 0.381], ["Si", 0.3773, 0.6251, 0.3853], ["Si", 0.6224, 0.3719, 0.3837], ["Si", 0.8702, 0.1265, 0.3836], ["Si", 0.6286, 0.8803, 0.3783], ["Si", 0.8635, 0.635, 0.382], ["Si", 0.9999, 0.2498, 0.3405], ["Si", 0.2469, 0.001, 0.3395], ["Si", 0.9955, 0.7518, 0.3388], ["Si", 0.2562, 0.5038, 0.3388], ["Si", 0.4965, 0.2478, 0.3403], ["Si", 0.7541, 0.0035, 0.3376], ["Si", 0.5003, 0.748, 0.3402], ["Si", 0.7464, 0.4989, 0.3406], ["Si", 0.125, 0.125, 0.297], ["Si", 0.375, 0.375, 0.297], ["Si", 0.125, 0.625, 0.297], ["Si", 0.375, 0.875, 0.297], ["Si", 0.625, 0.125, 0.297], ["Si", 0.875, 0.375, 0.297], ["Si", 0.625, 0.625, 0.297], ["Si", 0.875, 0.875, 0.297], ["Si", 0.0, 0.0, 0.2546], ["Si", 0.25, 0.25, 0.2546], ["Si", 0.0, 0.5, 0.2546], ["Si", 0.25, 0.75, 0.2546], ["Si", 0.5, 0.0, 0.2546], ["Si", 0.75, 0.25, 0.2546], ["Si", 0.5, 0.5, 0.2546], ["Si", 0.75, 0.75, 0.2546], ["Si", 0.125, 0.375, 0.2121], ["Si", 0.375, 0.125, 0.2121], ["Si", 0.125, 0.875, 0.2121], ["Si", 0.375, 0.625, 0.2121], ["Si", 0.625, 0.375, 0.2121], ["Si", 0.875, 0.125, 0.2121], ["Si", 0.625, 0.875, 0.2121], ["Si", 0.875, 0.625, 0.2121], ["Si", 0.0, 0.25, 0.1697], ["Si", 0.25, 0.0, 0.1697], ["Si", 0.0, 0.75, 0.1697], ["Si", 0.25, 0.5, 0.1697], ["Si", 0.5, 0.25, 0.1697], ["Si", 0.75, 0.0, 0.1697], ["Si", 0.5, 0.75, 0.1697], ["Si", 0.75, 0.5, 0.1697], ["Si", 0.125, 0.125, 0.1273], ["Si", 0.375, 0.375, 0.1273], ["Si", 0.125, 0.625, 0.1273], ["Si", 0.375, 0.875, 0.1273], ["Si", 0.625, 0.125, 0.1273], ["Si", 0.875, 0.375, 0.1273], ["Si", 0.625, 0.625, 0.1273], ["Si", 0.875, 0.875, 0.1273], ["Si", 0.0045, 0.9999, 0.0828], ["Si", 0.2467, 0.2496, 0.0851], ["Si", 0.0024, 0.496, 0.0842], ["Si", 0.2521, 0.7511, 0.0834], ["Si", 0.5004, 0.9993, 0.0851], ["Si", 0.7544, 0.2467, 0.082], ["Si", 0.5054, 0.4947, 0.0863], ["Si", 0.7569, 0.7435, 0.0881], ["Si", 0.126, 0.3743, 0.0401], ["Si", 0.3705, 0.1232, 0.0432], ["Si", 0.1312, 0.8774, 0.0375], ["Si", 0.3852, 0.6227, 0.0454], ["Si", 0.6243, 0.3715, 0.0401], ["Si", 0.885, 0.1248, 0.0371], ["Si", 0.6354, 0.8704, 0.0486], ["Si", 0.8788, 0.6232, 0.0433], ["Si", 0.0295, 0.2345, 0.9926], ["Si", 0.2357, 0.0266, 0.9951], ["Si", 0.9845, 0.7633, 0.9999], ["Si", 0.2766, 0.4863, 0.0039], ["Si", 0.466, 0.2706, 0.0019], ["Si", 0.7739, 0.9662, 0.0042], ["Si", 0.5337, 0.7295, 0.007], ["Si", 0.7317, 0.5222, 0.0019], ["O", 0.4093, 0.2143, 0.8431], ["Al", 0.6213, 0.2483, 0.5902], ["O", 0.4204, 0.1097, 0.7005], ["La", 0.4087, 0.6909, 0.7564], ["O", 0.9589, 0.7439, 0.6249], ["O", 0.1547, 0.1197, 0.5467], ["Al", 0.5433, 0.6463, 0.6473], ["Al", 0.0894, 0.5026, 0.7053], ["O", 0.1621, 0.1229, 0.6557], ["O", 0.8763, 0.3753, 0.8778], ["O", 0.9511, 0.9984, 0.7308], ["O", 0.5107, 0.1434, 0.5701], ["O", 0.2181, 0.759, 0.5671], ["O", 0.9811, 0.2904, 0.5153], ["O", 0.9483, 0.7748, 0.8666], ["O", 0.023, 0.7008, 0.9548], ["Al", 0.0827, 0.1686, 0.4994], ["O", 0.584, 0.7223, 0.8105], ["Al", 0.0208, 0.0705, 0.6864], ["Al", 0.1194, 0.2848, 0.746], ["O", 0.7466, 0.7218, 0.5709], ["Al", 0.639, 0.4067, 0.7672], ["La", 0.3262, 0.2591, 0.5503], ["O", 0.472, 0.7386, 0.5223], ["Al", 0.434, 0.9035, 0.9321], ["O", 0.5455, 0.39, 0.5793], ["O", 0.6979, 0.9727, 0.6011], ["O", 0.7921, 0.4781, 0.9577], ["O", 0.1181, 0.2357, 0.8738], ["O", 0.3428, 0.3064, 0.6279], ["O", 0.2814, 0.2681, 0.7595], ["O", 0.1381, 0.135, 0.9772], ["O", 0.9998, 0.2238, 0.7093], ["O", 0.8715, 0.8599, 0.9846], ["O", 0.4274, 0.9028, 0.592], ["Al", 0.7854, 0.6359, 0.7078], ["O", 0.4927, 0.7734, 0.6767], ["Al", 0.1906, 0.2818, 0.6474], ["La", 0.8801, 0.3333, 0.6404], ["La", 0.8169, 0.7129, 0.9172], ["O", 0.4762, 0.801, 0.9682], ["Al", 0.5864, 0.9253, 0.866], ["O", 0.7367, 0.5067, 0.7379], ["Al", 0.422, 0.4611, 0.6078], ["O", 0.0934, 0.9089, 0.6694], ["La", 0.4377, 0.0865, 0.7749], ["O", 0.6069, 0.1212, 0.4321], ["O", 0.4879, 0.4827, 0.755], ["La", 0.8423, 0.138, 0.7726], ["Al", 0.6512, 0.8438, 0.7829], ["O", 0.524, 0.0262, 0.9061], ["O", 0.6925, 0.7507, 0.733], ["O", 0.4745, 0.9358, 0.4597], ["O", 0.0591, 0.4397, 0.7566], ["O", 0.1884, 0.3767, 0.6929], ["Al", 0.9365, 0.8551, 0.7538], ["O", 0.0659, 0.827, 0.7852], ["O", 0.6967, 0.9806, 0.688], ["Al", 0.8265, 0.6569, 0.6129], ["Al", 0.7426, 0.0613, 0.6452], ["O", 0.6821, 0.7528, 0.4682], ["Al", 0.7957, 0.459, 0.8367], ["O", 0.8153, 0.8769, 0.7915], ["O", 0.1381, 0.6358, 0.6788], ["O", 0.2198, 0.707, 0.8889], ["Al", 0.0757, 0.1253, 0.8338], ["O", 0.7273, 0.5808, 0.8726], ["O", 0.2574, 0.5708, 0.7858], ["Al", 0.2064, 0.9047, 0.7943], ["Al", 0.6178, 0.1232, 0.9381], ["O", 0.6744, 0.2123, 0.6417], ["Al", 0.3558, 0.7219, 0.8614], ["Al", 0.1422, 0.6217, 0.9258], ["La", 0.1138, 0.5595, 0.5957], ["O", 0.2301, 0.5564, 0.9636], ["O", 0.7664, 0.239, 0.5677], ["O", 0.8106, 0.3443, 0.7869], ["Al", 0.5571, 0.838, 0.4912], ["O", 0.1131, 0.6363, 0.4345], ["O", 0.0844, 0.5037, 0.8931], ["La", 0.321, 0.9578, 0.6754], ["O", 0.4596, 0.828, 0.8838], ["Al", 0.6102, 0.8586, 0.7027], ["Al", 0.8139, 0.2889, 0.5198], ["Al", 0.8925, 0.4617, 0.7576], ["La", 0.3669, 0.4051, 0.8097], ["Al", 0.8171, 0.3447, 0.9289], ["O", 0.5284, 0.8969, 0.7483], ["O", 0.922, 0.9071, 0.5489], ["O", 0.6893, 0.0097, 0.9663], ["O", 0.8814, 0.8716, 0.4417], ["La", 0.084, 0.7747, 0.5065], ["O", 0.2778, 0.9366, 0.7465], ["O", 0.9073, 0.0828, 0.6437], ["O", 0.3679, 0.3761, 0.9871], ["O", 0.7622, 0.2405, 0.4725], ["O", 0.2463, 0.8001, 0.4664], ["O", 0.0307, 0.0443, 0.4687], ["La", 0.3177, 0.1584, 0.8961], ["O", 0.8034, 0.4518, 0.5203], ["O", 0.7363, 0.883, 0.879], ["Al", 0.9589, 0.4578, 0.506], ["O", 0.9337, 0.0467, 0.839], ["O", 0.2052, 0.0288, 0.8306], ["La", 0.6203, 0.5658, 0.5308], ["O", 0.043, 0.5759, 0.5283], ["O", 0.5846, 0.2566, 0.7551], ["O", 0.2102, 0.2372, 0.4734], ["O", 0.481, 0.5005, 0.6589], ["O", 0.3031, 0.9829, 0.9506], ["O", 0.4889, 0.2006, 0.9577], ["O", 0.4362, 0.5818, 0.8565], ["O", 0.4652, 0.6381, 0.5977], ["O", 0.6317, 0.4486, 0.821], ["La", 0.0847, 0.6398, 0.8244], ["O", 0.6379, 0.6343, 0.9863], ["La", 0.0553, 0.9845, 0.5955], ["Al", 0.0313, 0.3547, 0.8945], ["O", 0.713, 0.6466, 0.6552], ["O", 0.7163, 0.2321, 0.923], ["Al", 0.5915, 0.594, 0.8428], ["O", 0.6348, 0.9268, 0.5296], ["O", 0.0452, 0.2058, 0.7886], ["O", 0.6023, 0.9797, 0.8161], ["O", 0.8888, 0.512, 0.6058], ["O", 0.9236, 0.5028, 0.6984], ["O", 0.3726, 0.3726, 0.4393], ["Al", 0.7666, 0.8794, 0.5596], ["Al", 0.5518, 0.988, 0.5737], ["O", 0.0793, 0.3465, 0.6156], ["O", 0.3084, 0.7938, 0.815], ["O", 0.5416, 0.512, 0.4697], ["Al", 0.8686, 0.8998, 0.8453], ["O", 0.976, 0.2982, 0.9474], ["O", 0.8946, 0.5531, 0.8054], ["La", 0.4365, 0.3207, 0.7005], ["Al", 0.3847, 0.761, 0.5681], ["Al", 0.032, 0.759, 0.6733], ["O", 0.2996, 0.4623, 0.5703], ["O", 0.9229, 0.7401, 0.7148], ["O", 0.9612, 0.4575, 0.4532]]}, "definitions": "The barrier for holes is the channel's valence edge less the insulator's, and that for electrons is the insulator's conduction edge less the channel's. By our own rule, the glass's valence edge passes over one filled level for every 20 anions, which in oxides usually puts it 0.2 to 0.7 eV under the highest, and with nitrogen can put it further. Its conduction edge passes over up to as many empty levels that are spread over fewer than ten atoms.", "run_times": ["r²SCAN and HSE06 on the channel's crystal in our DFT code (8 atoms): 26 s on 16 vCPUs (Intel Xeon).", "melt, quench and vibrations of the glass with PET-MAD, 6 runs (110 atoms): 1,191 to 2,491 s each on 4 vCPUs (AMD EPYC, Intel Xeon).", "r²SCAN relaxation of the glass in our DFT code, 6 runs (110 atoms): 117 to 290 s each on 16 vCPUs (AMD EPYC).", "levels of the glass in our DFT code, once with HSE06 and twice with dielectric-dependent PBE0, 6 runs (110 atoms): 220 to 383 s each on 16 vCPUs (AMD EPYC, Intel Xeon).", "melt and quench of the insulator on the channel with PET-MAD, 10 runs (229 atoms): 873 to 1,514 s each on 16 vCPUs (AMD EPYC, Intel Xeon).", "r²SCAN relaxation of the stack in our DFT code, 10 runs (229 atoms): 102 to 176 s each on 16 vCPUs (AMD EPYC, Intel Xeon)."]}